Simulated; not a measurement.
{"formula": "NiAs2O6", "space_group": "P-31m", "property": "quasiparticle band gap", "method": {"name": "G₀W₀ from r²SCAN, without phonons or spin–orbit coupling, but for the values that name the coupling", "program": "VASP 6.6.1", "known_error": "In our tests on 16 magnetic insulators of 3d metals, G₀W₀ from r²SCAN missed the measured gap, mostly an optical one, by 0.35 eV on average and by 1.1 at worst, and was usually too narrow."}, "notes": ["The d orbitals of Ni are filled as in the ground state, but neither r²SCAN nor G₀W₀ has a U.", "Whether the gap is direct is judged in the zone of the magnetic cell, which is twice as large as the crystal's primitive cell and folds its bands.", "Excitations within a partly filled d shell can absorb light far below this gap.", "VASP gives the quasiparticle levels, in the ground state's magnetic order, and our own scripts extrapolate them in k-points and basis and interpolate them between k-points.", "The remaining notes are on the crystal's structure and ground state.", "r²SCAN+U can choose the wrong magnetic order, or give one to a crystal that really has none."], "structure": {"cell": {"a": 4.774, "c": 4.449}, "sites": [["Ni", "1a", 0, 0, 0], ["As", "2d", "1/3", "2/3", 0.5], ["O", "6k", 0.3621, 0, 0.2737]], "relaxed_in": "r²SCAN+U (U = 2.4 eV on Ni)", "starting_structure": "a calculated one from the Materials Project"}, "values": {"band_gap_eV": 4.47, "gap_type": "indirect", "least_direct_gap_eV": 4.63, "numerical_error_eV": 0.13, "band_gap_with_spin_orbit_eV": 4.47, "band_gap_in_r²SCAN_eV": 2.86, "quasiparticle_weight_at_valence_top": 0.7, "quasiparticle_weight_at_conduction_bottom": 0.82}, "ground_state": {"method": "r²SCAN+U", "program": "our DFT code", "energy_above_hull_meV_per_atom": 0, "band_gap_eV": 3.41, "magnetic_order": "antiferromagnetic"}, "notes_on_the_results": {"notes": ["By their charge within the atoms' spheres, at the nearest k-points that were calculated, the states at the top are 65% Ni d and 25% O p, and those at the bottom 33% As s, 24% O s and 14% O p. At the k-points that were calculated, the lowest empty level with 35% or more of its charge in d orbitals lies 0.91 eV above the bottom. It has 76% in them, with most on Ni. In r²SCAN that margin is 0.06 eV. In these runs r²SCAN's own gap is 2.86 eV. The electrons' permittivity ε∞, in the RPA on r²SCAN's orbitals, is 4.0 on the finest mesh, and 4.2 on the one before. The quasiparticles' weights Z are 0.70 at the top and 0.82 at the bottom.", "Convergence: meshes of 8 and 12 k-points, with the screening and the empty bands cut off at 100 eV, put the two edge states 4.60 eV apart. Extrapolating the mesh changes that by +0.01 eV, and extrapolating the basis by −0.14 eV. These steps are numerical, and only their sum is G₀W₀'s gap. The basis's effect was found on a coarse mesh, with cutoffs of up to 330 eV, and carried to these states by a fit on their orbitals. The gap's numerical error is about ±0.13 eV, mostly from interpolating between the mesh's k-points.", "With spin–orbit coupling and the spins along c, the gap is 4.47 eV and the lowest empty d level lies 0.91 eV above the bottom. The shifts are those of like states in self-consistent r²SCAN+U, at the edges' k-points and others near them in energy. That run has a U of 4 eV, starts from the collinear filling of the d orbitals, and tries no other."]}, "run_times": {"this_property": ["Our DFT code, r²SCAN+U single point with band energies (18 atoms, 320 k-points, bands at 2 k-points, spin-polarised): 6 s on 16 vCPUs (AMD EPYC)."]}}